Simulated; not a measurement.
{"formula": "Sr2CmRuO6", "space_group": "P2_1/c", "property": "Mössbauer parameters", "of": {"nucleus": "99Ru"}, "method": {"name": "r²SCAN", "program": "dft", "known_error": "In our tests its isomer shifts missed 11 measured ones by 0.06 mm/s on average, of a range of 1.9."}, "notes": ["The parameters are for atoms at rest. Velocities are for the γ ray of 89.4 keV. The coupling is eQVzz, for the excited level's tabulated quadrupole moment Q of +231 mb (Stone, IAEA, INDC(NDS)-0833, 2021).", "The hyperfine field rests on the calculated magnetic order, leaves out its orbital and dipolar parts, which can be as large, and isn't given as a value. In our tests on two oxides, with parallel spins, it was 0.9 and 2.9 times the measured one.", "The isomer shift is against Ru metal, from the density at the nucleus by a straight line that is fitted to the measured shifts of 11 sites. Four of those are complex ions, which we calculated in salts of our own choice. We haven't compared this nucleus's calculated couplings with measured ones.", "Spin–orbit coupling is left out, which can move the gradients at and beside Cm. In our tests it moved some heavy elements' by next to nothing, and Bi's in Bi₂Se₃ by over half.", "The gradients are those of the magnetic state, whose order, uneven filling of the orbitals or slight distortion can give a site a gradient or an asymmetry that the structure's symmetry forbids.", "The gradient at Ru depends on how its open d shell is filled, which spin–orbit coupling, left out here, can change. In our tests on four salts of Fe with nearly degenerate d orbitals, the splittings were mostly 1.6 to 3 times too large.", "The remaining notes are on the crystal's structure and ground state.", "Nearly all the compounds of Cm from which the hull is built are copies of like elements' compounds, so a missing competing phase is likelier than usual.", "The ground state's two gaps alone don't show whether spin–orbit coupling has inverted the bands.", "With spin–orbit coupling a gap in r²SCAN is usually too narrow, unless the bands are inverted, so it needn't be nearer the real one than the gap without.", "The magnetic orders were compared without spin–orbit coupling, which is strong on Ru, and can change which is lowest.", "r²SCAN can choose the wrong magnetic order, or give one to a crystal that really has none."], "caution": "The crystal's structure or ground state is in some doubt; see the notes after the results.", "values": {"sites": {"Ru": {"isomer_shift_mm_per_s": 0.01, "quadrupole_coupling_mm_per_s": 0.05, "Vzz_1e21_V_per_m2": 0.65, "asymmetry": 0.42, "Vzz_axis": "at 71° to its shortest bond (to O)", "contact_hyperfine_field_T": null}}}, "structure": {"cell": {"a": 5.81, "b": 5.888, "c": 10.049, "beta": 124.82}, "sites": [["Sr", "4e", 0.2609, 0.0405, 0.7509], ["Cm", "2a", 0, 0, 0], ["Ru", "2d", 0.5, 0, 0.5], ["O", "4e", 0.1885, 0.0228, 0.27], ["O", "4e", 0.2726, 0.6931, 0.0422], ["O", "4e", 0.3556, 0.2287, 0.0446]], "relaxed_in": "r²SCAN", "starting_structure": "a guess, made by putting other elements into another crystal's structure, with its cell estimated from like compounds, by learned potentials and a fit to DFT's volumes"}, "ground_state": {"method": "r²SCAN", "program": "dft", "energy_above_hull_meV_per_atom": 0, "magnetic_order": "ferrimagnetic"}, "notes_on_the_results": {"notes": ["At Ru the calculation gives a contact hyperfine field of +48.9 T, counted as positive along the crystal's net spin moment.", "By Löwdin's projections, Ru's d orbitals hold 5.97 electrons, and dxy + dx²−y² − (dxz + dyz)/2 − dz² is 0.00, with z along the axis of Vzz. These counts move charge from anions to cations, so they compare only between sites with like neighbours, and to about 0.03 electron. A positive imbalance makes Vzz more positive, but uneven p orbitals, which aren't counted, often outweigh it.", "The remaining notes are on the crystal's structure and ground state.", "Without a U, the gap in r²SCAN of a compound with moments on an open d shell can be several times too narrow."]}, "run_times": {"this_property": ["r²SCAN single point with electric field gradients (20 atoms, 150 k-points, spin-polarised): 53 s on 16 vCPUs (Intel Xeon).", "r²SCAN single point (20 atoms, 150 k-points, spin-polarised): 66 s on 16 vCPUs (Intel Xeon).", "Together these used 32 vCPU-minutes."]}}